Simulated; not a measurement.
{"formula": "BaMgVF6", "space_group": "P-31c", "property": "refractive index and optical absorption", "method": {"name": "r²SCAN+U by independent particles, moved to HSE06's gap, without excitons, local fields, phonons or spin–orbit coupling", "program": "dft", "known_error": "We have no test on magnets, and in our tests on 54 other crystals with direct gaps over 1.2 eV, it missed the refractive index measured below the gap by 3% on average."}, "notes": ["In a magnet one shift for all transitions is crude, and those within an ion's own shell, which colour many such crystals, are missing.", "The onsets share the error of HSE06's gap. In our tests on 44 magnetic insulators of 3d metals, HSE06 missed the measured gap, mostly an edge of absorption, by 0.7 eV on average, and was usually too wide.", "The remaining notes are on the crystal's structure and ground state.", "In our tests on five chlorides and bromides, the gap in r²SCAN with a U was up to 1.5 eV too narrow. We have tested no fluoride, whose gap may be several eV too narrow.", "r²SCAN+U can choose the wrong magnetic order, or give one to a crystal that really has none."], "caution": "Some of these results are doubtful; see the notes after them.", "values": {"refractive_index_at_long_wavelengths": 1.46, "electronic_permittivity": 2.12, "refractive_index_at_589_nm": 1.46, "refractive_index_at_589_nm_by_polarisation": {"across c": 1.46, "along c": 1.47}, "birefringence_at_long_wavelengths": 0.006, "birefringence_at_589_nm": 0.007, "abbe_number": 80, "onset_of_direct_absorption_at_1_per_μm_eV": 5.01, "onset_above_band_gap_eV": 1.63, "onset_of_direct_absorption_at_10_per_μm_eV": 9.23, "direct_absorption_at_589_nm_per_μm": 0, "efficiency_of_an_ideal_solar_cell_0.5_μm_thick_by_direct_absorption_percent": 0.0}, "structure": {"cell": {"a": 5.41, "c": 11.091}, "sites": [["Ba", "2b", 0, 0, 0], ["Mg", "2c", "1/3", "2/3", 0.25], ["V", "2d", "2/3", "1/3", 0.25], ["F", "12i", 0.0132, 0.3782, 0.1498]], "relaxed_in": "r²SCAN+U (U = 1 eV on V)", "starting_structure": "a calculated one from the Alexandria database"}, "ground_state": {"method": "r²SCAN+U", "program": "dft", "energy_above_hull_meV_per_atom": 30, "magnetic_order": "ferromagnetic", "kind_of_order_is_decided_in_this_method": false}, "notes_on_the_results": {"notes": ["Every transition is moved up by 0.98 eV, which makes the least direct gap 3.40 eV, as in HSE06. That is also its band gap, to within 0.02 eV.", "The transition across r²SCAN+U's least direct gap, at Γ, is forbidden or nearly so: its Kane energy 2|p|²/m is under 0.01 eV. No transition at that point up to 3.0 eV higher has a mean Kane energy of 1 eV.", "Direct absorption that is under 1 per μm, but can still matter in a thick piece, begins at the least direct gap of 3.40 eV.", "Some polarisation reaches 1 per μm at 4.76 eV, but from 5.10 to 5.41 eV none does, and only at 5.46 eV do they all. By axis, it is first reached at 5.46 eV across c and 4.76 eV along c. In between, the strongest absorption falls back to 0.43 per μm, at 5.21 eV.", "Up to 10 eV, the mean ε₂, smoothed, has a peak of 0.14 at 5.7 eV.", "A weaker band lies below the main absorption, and the onset at 1 per μm may be either's.", "The remaining notes are on the crystal's structure and ground state.", "The magnetic order is undecided, since the lowest states are too close to rank with confidence.", "The gap depends on the order: in r²SCAN+U and on the same k-points, another state, with opposed spins and no net moment, has a gap that is 0.10 eV wider."]}, "run_times": {"this_property": ["HSE06 single point with band energies (18 atoms, 32 k-points, bands at 1 k-point, spin-polarised): 44 s on 16 vCPUs (AMD EPYC).", "r²SCAN+U single point with independent-particle optics, 2 runs (18 atoms, 196 k-points, spin-polarised): 20 s (1 k-point for the optics, 47 empty bands) and 8.8 min (79 empty bands) on 16 vCPUs (AMD EPYC).", "Together these used 2.6 vCPU-hours."]}}